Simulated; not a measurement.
{"formula": "LaAgSnTe3", "space_group": "P2_1/m", "property": "dielectric response", "method": {"name": "r²SCAN perturbation theory for the field, and r²SCAN+rVV10 finite displacements for the vibrations, at 0 K", "program": "dft"}, "notes": ["In our tests on crystals that have gaps under 1.5 eV and no Pb or Bi, the electronic permittivity was up to 40% off.", "The indices and the reflectance, at normal incidence, hold well below the gap and above the vibrations, and the polarisability is by Clausius and Mossotti's relation. A single permittivity is a mean over directions, and the single index and the reflectance follow from the mean electronic permittivity. The principal indices are listed lowest first, and the birefringence is their spread.", "Tensors have x along a and y in the plane of a and b, and a Born tensor is that of the atom at its site's listed position, with a row for each direction of the field. An element's sites are numbered in the structure's order.", "The listed frequencies are harmonic, at Γ and transverse, with each degenerate set given once. Stability away from Γ wasn't calculated.", "The values leave out spin–orbit coupling.", "The remaining notes are on the crystal's structure and ground state.", "r²SCAN+rVV10 puts Cu's and Ag's filled d levels too high, so such a compound's gap is typically 0.6 to 1.1 eV too narrow, and can close."], "caution": "Some of these results are doubtful; see the notes after them.", "values": {"static_permittivity": 29.3, "electronic_permittivity": 12.6, "ionic_permittivity": 16.8, "refractive_index": 3.55, "principal_refractive_indices": [3.427, 3.597, 3.614], "birefringence": 0.187, "reflectance_below_the_gap": 0.314, "electronic_polarisability_Å3_per_formula_unit": 35.8, "static_permittivity_tensor": [[28.2, 0, 1.0], [0, 31.6, 0], [1.0, 0, 28.2]], "electronic_permittivity_tensor": [[12.1, 0, -0.6], [0, 12.9, 0], [-0.6, 0, 12.7]], "born_charges_e": [{"site": "Ag", "mean": 0.77, "tensor": [[0.65, 0, 0.17], [0, 0.96, 0], [0.04, 0, 0.7]]}, {"site": "La", "mean": 4.49, "tensor": [[4.16, 0, -0.8], [0, 4.77, 0], [-0.91, 0, 4.55]]}, {"site": "Sn", "mean": 4.29, "tensor": [[4.39, 0, 0.53], [0, 4.48, 0], [0.85, 0, 4.0]]}, {"site": "Te1", "mean": -3.39, "tensor": [[-3.72, 0, -0.57], [0, -3.62, 0], [-0.51, 0, -2.82]]}, {"site": "Te2", "mean": -3.44, "tensor": [[-4.06, 0, 0.45], [0, -3.67, 0], [0.58, 0, -2.58]]}, {"site": "Te3", "mean": -2.73, "tensor": [[-1.41, 0, 0.22], [0, -2.92, 0], [-0.04, 0, -3.86]]}], "infrared_active_frequencies_cm-1": [34, 44, 60, 67, 69, 88, 96, 97, 98, 106, 107, 119, 122, 129, 133], "permittivity_that_each_adds": [0.14, 0.15, 0.83, 2.24, 1.4, 0.15, 0.01, 3.29, 1.91, 2.4, 3.65, 0.07, 0.16, 0.3, 0.03], "other_optical_frequencies_cm-1": [37, 43, 45, 62, 67, 74, 83, 89, 93, 98, 107, 108, 114, 115, 123, 127, 127, 134], "highest_polar_longitudinal_frequency_cm-1": 151}, "structure": {"cell": {"a": 9.117, "b": 4.36, "c": 9.734, "beta": 102.48}, "sites": [["Ag", "2e", 0.0784, 0.25, 0.0772], ["La", "2e", 0.1764, 0.25, 0.7387], ["Sn", "2e", 0.6628, 0.25, 0.6546], ["Te", "2e", 0.0931, 0.25, 0.3746], ["Te", "2e", 0.5832, 0.25, 0.3354], ["Te", "2e", 0.7512, 0.25, 0.0018]], "relaxed_in": "r²SCAN+rVV10", "starting_structure": "a calculated one from the Alexandria database"}, "ground_state": {"method": "r²SCAN+rVV10", "program": "dft", "energy_above_hull_meV_per_atom": 41, "magnetic_order": "none"}, "notes_on_the_results": {"notes": ["The least direct gap is only 1.13 eV in r²SCAN+rVV10, whose gaps are usually too narrow, so the electronic permittivity and the figures that grow with it may be too large. In our tests r²SCAN's ε∞ was 7% above measurement in GaAs, but 29% in Cu₂O, whose band edge has d states.", "Of the 16.8 that the ions add to the mean permittivity, 3.65 comes from the vibration at 107 cm⁻¹ (kinetic energy 59% La and 38% Te), 3.29 from that at 97 cm⁻¹ (46% Te, 33% Sn and 19% La) and 2.40 from that at 106 cm⁻¹ (67% Te and 16% La). The lowest vibration that adds 0.1 or more is at 34 cm⁻¹ (46% Te and 40% Ag), and adds 0.14. The polar vibrations' mean frequency, weighted by what each adds and taken over inverse squares, is 84 cm⁻¹.", "The lowest optical vibration's kinetic energy is 46% Te and 40% Ag, and the highest one's 32% La, 32% Te, 18% Ag and 18% Sn.", "The structure's symmetry forbids piezoelectricity."], "on_the_method": {"known_error": "In our tests against measurements, in r²SCAN, electronic permittivities over 5, in transition metals' compounds, were typically 16% too high (12 crystals), and static ones from 20 to 40 were 16% off (20, mostly measured at room temperature)."}}, "run_times": {"this_property": ["r²SCAN+rVV10 finite-difference Γ-point phonons with their ground state (12 atoms, 72 k-points): 2.5 min on 16 vCPUs (AMD EPYC).", "r²SCAN DFPT permittivity and Born charges with their ground state (12 atoms, 72 k-points, 200-point k-mesh for the density and further k-points of its own for the field's response): 2.3 min on 16 vCPUs (AMD EPYC).", "Together these used 77 vCPU-minutes."]}}